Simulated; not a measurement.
{"film": "Mo", "face": "Mo(110)", "precursor": "MoHCp(CO)3", "co_reactants": ["O2"], "abbreviations": {"CpH": "cyclopentadiene, C5H6", "Cp": "cyclopentadienyl, C5H5"}, "about": "A calculated cycle of thermal atomic layer deposition (ALD), in growth on one face of the film itself, so it says nothing of nucleation on another material. Its values are calculated, and use a measurement only where they say so. The precursor and the process may never have been tried, and volatility wasn't calculated. * marks an adsorbed species, (g) a gas and (s) a solid. Formulas show which atoms are joined, and no multiple bonds.", "caveat": "In rev-vdW-DF2's tests of this slab with Cl, CO and an adatom, a finer k-mesh than the energies' moved an energy of adsorption by up to 0.03 eV (1.5%), a wider cell (where the site was the same) by 0.02 eV (0.8%), and more held layers by 0.02 eV (0.9%), where the percentages are of those energies' mean size. ", "series": ["Thermal ALD on Mo(110) with O2, in which the metal's precursor changes", "Thermal ALD on Mo(110) from MoHCp(CO)3, in which the co-reactant changes", "Thermal ALD from MoHCp(CO)3 and O2, in which the film or its face changes"], "conditions": "MoHCp(CO)3 at 10 Pa for 2 s, then O2 at 100 Pa for 10 s, each followed by 5 s in vacuum.", "method": {"slab": "The slab was cut from the crystal at rev-vdW-DF2's lattice (a = 3.149 Å), and is 6.7 Å thick, with its lowest 50% of atoms held.", "dft": "Plane-wave PAW DFT in our DFT code. Each adsorbed fragment and each step was calculated alone on a slab about 11 to 14 Å wide. Learned potentials proposed poses and paths, and rev-vdW-DF2 gave the structures and the adsorbates' harmonic vibrations. r²SCAN+rVV10, optB88-vdW and RPBE are single points on those. optB88-vdW is close kin to rev-vdW-DF2, so their agreement shows little. RPBE has no dispersion, and can leave a molecule unbound on those structures, which acts as a false barrier to its landing, so its kinetics means little for bulky precursors.", "network": "The steps were listed by rule: the loss of each ligand, the scissions of small fragments, chosen transfers of H and of ligands, and the ways to volatile products. A step outside that list may be faster. A metal complex or silane that any of our cycles doses is taken only in the pose in which it lands, even where a step makes it on the face. Some have a form that is lower by 0.2 to about 2 eV, so such a step can be far too slow. A larger ligand breaks down only by the one or two routes that a rough search with the learned potential PET-MAD found easiest, and takes H in one order. That choice matters: for one Ru precursor, adding other cycles' carbon fragments cut the growth 7 to 600 times, and the precursor's own deposition thousands of times.", "rates": "Harmonic transition-state theory, on the adsorbates' own modes less a saddle's lowest, with those under 50 cm⁻¹ raised to that, and ideal gases with their full entropy. There's no tunnelling, and equivalent paths count once. Diffusion and a molecule's landing in its adsorbed state are assumed to have no barrier. An atom joins or leaves a solid, with no barrier, as a bare adatom. On a flat face a lone one usually lies well above the solid, so the last ligand may leave more easily at a real step or island. A metal atom can also do so with one of the face's O, as at a kink, and in a further run with one halogen. Either can give etching, which may or may not be real. Where DFT's layers of a compound film's own elements, or of Al or Zn, gather into islands, atoms also pass straight between those and the solids, which can speed etching as well as growth, though a step's values are a lone adatom's. Other atoms first have to leave theirs.", "simulation": "Our own mean-field rate equations, with 15 sites a nm² and nothing fitted to measurements, ran from the clean face for up to 100 cycles. Residues can go on building up for thousands, so even a growth that isn't marked as still changing may later fall, or stop. By-products never return, one with a metal, Si or B but no C or H leaves no faster than its vapour pressure in that functional allows (where it isn't also a reactant, and the calculated solids and 100 Pa of O2 can make it up; RPBE's is often many powers of ten above the others', and can give false etching), and the face keeps its structure. In a cycle, residues stay on top and block the face, and a solid that their chemical potentials favour is only noted. The precursor was also run by itself, on the steps that all its cycles on this face share, and once more with its metal's carbides, nitrides, oxides and phosphides free to grow and one atomic layer of the film within reach. Any carbon of its own can also become graphite, with no barrier, in a third such run, and in no other. In those three its own O, and its N except on a nitride, are crowded as its other fragments are. No other solid has a surface of its own, so the model can miss the growth of an oxide that ends a real window. The cycles ended sooner only where they repeated exactly, or were very slow to integrate. Any others are marked as still changing if their deposit varied by over 5% plus 0.005 atoms a nm² in the last 30, unless they swing. A swing's mean can depend on the time steps. Bare foreign adatoms that are under 1e-20 a site name no solid, unless the face also holds islands of them, or bare carbon chains.", "crowding": "A fragment's binding weakens as in DFT's layers of it, or of one with the same two or more atoms other than H, and steeply beyond the densest, which a small cell can make too sharp for a large ligand. Any other, and NH3, is raised by the layer's spreading pressure times its van der Waals footprint, and if it's volatile by at most its binding. Any attraction in DFT's layers is left out, unless single atoms gather into islands. A gas with a calculated vapour pressure counts as volatile above 1e-4 Pa, a sharp switch that can itself start or stop the growth. Only this cycle's own layers lend their curves, so another cycle on this face may crowd the same fragment differently. A molecule that may lie on top of the layer takes almost no room, so one that evaporates slowly can pile up past a layer. A metal complex's saddle is raised as its reactants are, and any other by the mean of its two sides. There are no hydrogen bonds between unlike species, so NH3 and H2O are hindered too much. In 5678 of our rev-vdW-DF2 calculations of a fragment or a saddle in a layer of another, made after this rule was chosen, the mean rise was 0.52 eV, and 0.80 eV by this rule, whose mean error was 0.50 eV (77% of the rises' mean size). 40% of those layers were of O, CO, Cl or F, and 75% on pure metals. A full layer can jam, since a step's products need their whole size in it, which can give a false lack of growth. Growth can be very sensitive to those sizes: making one residue 7% smaller cut one cycle's a hundredfold, and giving fragments that differ only in H their own sizes, in place of one, moved some onsets by over 200 K, in several functionals alike. The model also assumes that H crowds only H, that bare metal atoms crowd only each other, that a co-reactant's own O, N, halogen, Si, B, Al or Zn species crowd only each other (but for O beside a halide or oxide precursor), and that all the rest crowd each other. In DFT's layers those groups do crowd each other. The assumption stands in for a real layer's defects and for reactions on top of it, so the groups' amounts can add up to more than a real face holds. One further run has a single group. Where a layer was calculated in two cells, and its lone fragment binds more strongly in the wider one than in the narrower, that gain is left out, as is any smaller repulsion."}, "checks_against_measurements": ["This model missed our pass mark against published processes (70% of each outcome right, and temperatures within 50 K, better than guessing their median and 75% in order). So did an earlier version, whose cases guided its changes. It ran at its own doses, on flat faces, and is fitted to no case, but wasn't built blind to any. Growth counted, self-limited or not, at any temperature that the paper tried, unless one foreign solid stayed favoured. The figures are rev-vdW-DF2's. Its new cases are too few for a pass. Of 6 processes that grew the metal, it grew it in 3, but all of those are just old cases with one more dose. In 6 that grew an oxide or a nitride, it grew no metal, but nothing else either. For 7 precursors, its temperatures of decomposition were a mean 219 K from the published ones (42% of the absolute temperature; +162 K with its sign), or 120 K (23%; +40 K) if their carbon can become graphite, against 85 K for guessing their median. Many of the published ones are only upper bounds, and one is disputed. On the old cases, which are no test of the changes, it grew the metal in 19 of the 24 that did (RPBE in 4, and rev-vdW-DF2 in 2 if every adsorbate crowds every other), and wrongly in 3 of the 11 that didn't. It was off by 78 K (16%; +58 K) in 18 lowest reported temperatures of growth, against 47 K for guessing, and by 267 K (50%; +255 K) in 8 of decomposition, or 126 K (24%; +37 K) with graphite, against 86 K. Temperatures outside 50 to 650 °C count as those ends, and without graphite 9 of the 15 precursors didn't decompose below 650 °C. Most of the processes that grew the metal burn the ligands of Ru, Rh or Ir, and none confirms the model's growth from a chloride, or of a silicide or an aluminide.", "The model also missed our pass mark on published processes for Co, Cu, Ni, Pt, W and four nitrides, with no silicide or aluminide among them. They were listed beforehand, but the model was then changed after runs on closely related cycles, and a few weren't calculated. In rev-vdW-DF2 it grew the metal in 13 of 15 that did (7 if every adsorbate crowds every other, and 4 in RPBE), though two of those were only a Cu precursor's own decomposition. The count stayed at 13 until more of nitrogen's steps were added, which made it 14, but that came after these results had been seen, so the gain is no test. It grew the metal in just 2 of 12 more that had been set aside as poorer tests. It grew a conducting nitride in 2 of 10 that did, and only from 450 °C. Of 28 that gave an oxide, another nitride or nothing, it wrongly grew the conductor in 11 (4 with that crowding), and nothing in 14. With O₂ or O₃ as the only co-reactant, all 12 processes of Co, Cu, Ni and W really gave oxides, but it gave the metal in 7. It was off by a mean 122 K (23% of the absolute temperature; +89 K with its sign) in 11 lowest reported temperatures of growth, most of all on the nitrides, against 79 K for guessing their median. In 11 temperatures of decomposition, many only bounds and none on Cu or Ni, it was off by 264 K (51%; +264 K), or 135 K (26%; +84 K) with graphite, against 66 K. Those figures count as 650 °C the 2 that didn't grow below that, and the 7 that didn't decompose (1 with graphite).", "Against the tabulated enthalpies of 26 whole reactions of 12 precursors (halides, carbonyls and RuO₄), for each molecule of precursor, the mean absolute error was 1.57 eV (47% of the mean size) in rev-vdW-DF2, 1.59 (47%) in r²SCAN+rVV10, 1.94 (57%) in optB88-vdW and 1.76 (52%) in RPBE. Every one was too far uphill in every method, so the methods' spread doesn't show this error. VASP repeated three of them in all but RPBE, and was a further 0.05 to 0.36 eV uphill (2% to 13% of the error). In rev-vdW-DF2, 93 differences between them of over 0.3 eV (5.1 on average) were 15% off, and 95% had the right sign. So rev-vdW-DF2 missed our pass mark (0.5 eV and 15%). For 3 that burn two precursors' ligands, the mean absolute error was 5.53 eV (8.9% of the mean size) in rev-vdW-DF2, 4.46 (7.1%) in r²SCAN+rVV10, 5.67 (9.1%) in optB88-vdW and 4.88 (7.8%) in RPBE. So rev-vdW-DF2 missed our pass mark (the same).", "Against 15 barriers of small molecules on Ru, Rh, Ir and NiAl, derived from measurements (three are those of functionals that match molecular beams, one of them RPBE), the mean absolute error was 0.41 eV (46% of the mean size) in rev-vdW-DF2, 0.50 (55%) in r²SCAN+rVV10, 0.35 (39%) in optB88-vdW and 0.16 (18%) in RPBE. On average rev-vdW-DF2 put the 7 from the gas 0.56 eV (77%) too low, the 5 splittings on the surface 0.29 eV (31%) too low and the 3 recombinations 0.28 eV (22%) too high. In rev-vdW-DF2, 29 differences between them of over 0.2 eV (0.87 on average) were 58% off, and 86% had the right sign. So rev-vdW-DF2 missed our pass mark (0.2 eV and 25%, with differences under 50% off and 85% right in sign). RPBE met it. Trends between faces are barely tested. No measured case had a halogen, a precursor or a large ligand, or was on Mo or a silicide.", "Against 9 binding energies of H, O and small molecules on Ru, Rh and Ir, derived from measurements, the mean absolute error was 0.33 eV (29% of the mean size) in rev-vdW-DF2, 0.49 (43%) in r²SCAN+rVV10, 0.33 (29%) in optB88-vdW and 0.29 (25%) in RPBE. In rev-vdW-DF2, all of them were too strong. RPBE's error is mostly that of NH₃ and two alkanes, which it binds too weakly or not at all. In rev-vdW-DF2, 7 differences between them of over 0.2 eV (0.61 on average) were 25% off, and 100% had the right sign. So rev-vdW-DF2 missed our pass mark (0.2 eV and 25%, with differences under 50% off and 85% right in sign). Trends between faces are barely tested. No measured case had a halogen, a precursor or a large ligand, or was on Mo or a compound."], "this_network": {"fragments": 91, "steps": {"with a saddle": 155, "with no saddle on their lowest proposed path": 1, "with an estimated top": 9, "dropped, since a fragment of theirs falls apart by itself": 1}, "layers": 12}, "how_steps_are_given": "Each functional's list is the reaction energy and the barrier (electronic, in eV), and log10 of the rate constant per second at 200, 300 and 400 °C. All are for the bare face, and count from reactants that lie apart, so crowding changes them. A rate is the constant times each reactant's coverage, and a landing's is for one site at its dose's pressure. The bonds and the prefactor are rev-vdW-DF2's, and the prefactor goes with the electronic barrier at 300 °C. The lists of fastest steps rank only scissions, chosen transfers and desorption, and not additions or most other reverse steps, which may be faster.", "cycle": {"simulation": "rev-vdW-DF2's at 400 °C", "outcome": "self-limited growth", "its last cycle's balance for each Mo atom, to two figures, without traces but with side reactions, which an endless supply of gas can make huge": "MoHCp(CO)3(g) + 4 O2(g) → Mo(s) + 0.21 CpH(g) + 4 CO2(g) + 2.9 CO(g) + 2.4 H2(g)", "route": "One closed route along that cycle's net flows, for one unit of Mo. Others run beside it, so its net reaction needn't be the balance.", "net": {"reaction": "MoHCp(CO)3(g) + 5 O2(g) → Mo(s) + 5 CO2(g) + 3 CO(g) + 3 H2(g)", "electronic energy, and free energy at 200, 300 and 400 °C with each gas at 1 bar, in eV": {"rev-vdW-DF2": [-17.46, -20.91, -21.54, -22.17], "r²SCAN+rVV10": [-16.91, -20.36, -20.99, -21.62], "optB88-vdW": [-17.65, -21.1, -21.73, -22.36], "RPBE": [-17.54, -21.0, -21.62, -22.25]}, "agreement": "The functionals agree on the sign at 300 °C, where they differ by up to 0.74 eV, or 3% of its mean size.", "by_other_methods": {"about": "Enthalpy at 298 K, partly from measurement. The gases and the solid's free atoms are in each method, in Gaussians, with rev-vdW-DF2's vibrations. The atoms condense by their elements' measured enthalpies of sublimation (CRC Handbook, 2000), and a compound forms from its elements in rev-vdW-DF2. It has no spin–orbit coupling, whose lowering of a heavy atom would put deposition further downhill. No rate or simulation uses it. Against the tabulated enthalpies of 12 reductions of gaseous halides and oxides by H₂, the mean absolute error was 0.46 eV (20% of the mean size) in ωB97M-V, 0.55 (23%) in ωB97M(2) and 0.35 (15%) in CCSD(T). So ωB97M-V missed our pass mark (0.5 eV and 15%). On the 26 reactions by which the slabs' methods were checked, the mean absolute error was 0.72 eV (21% of the mean size) in ωB97M-V, 0.85 (25%) in ωB97M(2) and 0.32 (9.4%) in CCSD(T). On the 3 that burn ligands, the mean absolute error was 1.68 eV (2.7% of the mean size) in ωB97M-V, 1.68 (2.7%) in ωB97M(2) and 0.32 (2.1%) in CCSD(T) (on the 1 that gave a value). No scored case had Rh or Ir.", "enthalpy_at_25_°C_eV": {"CCSD(T)": -20.28, "ωB97M-V": -20.19, "ωB97M(2)": -19.68}}}, "doses": [{"dose": "MoHCp(CO)3", "sum": "MoHCp(CO)3(g) → Mo(s) + 3 CO(g) + 3 H2(g) + 5/2 C2*", "steps": [{"step": "MoHCp(CO)3(g) → MoHCp(CO)3*", "rev-vdW-DF2": [-5.47, 0.0, 3.7, 3.7, 3.6], "r²SCAN+rVV10": [-5.98, 0.0, 3.7, 3.7, 3.6], "optB88-vdW": [-5.23, 0.0, 3.7, 3.7, 3.6], "RPBE": [-2.89, 0.0, 3.7, 3.7, 3.6]}, {"step": "MoHCp(CO)3* → MoCp(CO)3* + H*, with no saddle by assumption", "note": "Many starts of MoHCp(CO)3* fell apart as they relaxed on the learned potential PET-MAD, so the simulation lets it split and rejoin with no saddle, beside any path that has one. DFT didn't test that.", "reaction_energy_eV": {"rev-vdW-DF2": -1.09, "r²SCAN+rVV10": -1.2, "optB88-vdW": -1.07, "RPBE": -1.14}}, {"step": "MoCp(CO)3* → MoCp(CO)2* + CO*", "rev-vdW-DF2": [0.14, 0.48, 8.3, 9.2, 9.8], "r²SCAN+rVV10": [0.05, 0.49, 8.3, 9.2, 9.8], "optB88-vdW": [0.1, 0.46, 8.5, 9.4, 10.0], "RPBE": [0.01, 0.44, 8.8, 9.6, 10.2], "bonds_at_the_saddle": "Mo–C 2.69 Å", "log10_prefactor": 13.4}, {"step": "CO* → CO(g)", "times": "3", "rev-vdW-DF2": [1.97, 1.97, -4.7, -1.1, 1.4], "r²SCAN+rVV10": [2.17, 2.17, -6.7, -2.8, -0.1], "optB88-vdW": [1.91, 1.91, -4.0, -0.5, 1.8], "RPBE": [1.45, 1.45, 0.9, 3.5, 5.3], "log10_prefactor": 16.2}, {"step": "MoCp(CO)2* + H* → MoHCp(CO)2*", "rev-vdW-DF2": [0.35, 0.41, 8.5, 9.3, 9.9], "r²SCAN+rVV10": [0.42, 0.51, 7.5, 8.4, 9.1], "optB88-vdW": [0.37, 0.43, 8.3, 9.2, 9.7], "RPBE": [0.36, 0.36, 8.5, 9.3, 9.9], "bonds_at_the_saddle": "Mo–H 2.29 Å", "log10_prefactor": 12.9}, {"step": "MoHCp(CO)2* → MoHCp(CO)* + CO*", "rev-vdW-DF2": [0.32, 0.45, 8.3, 9.2, 9.7], "r²SCAN+rVV10": [0.26, 0.45, 8.3, 9.2, 9.8], "optB88-vdW": [0.24, 0.41, 8.7, 9.5, 10.0], "RPBE": [0.06, 0.41, 8.8, 9.5, 10.1], "bonds_at_the_saddle": "Mo–C 2.60 Å", "log10_prefactor": 13.1}, {"step": "MoHCp(CO)* → MoH(Cp)* + CO*", "note": "Its top isn't a converged saddle, but is held where a learned potential's was. In DFT further bonds parted beyond its top.", "rev-vdW-DF2": [0.61, 0.95, 3.4, 5.2, 6.4], "r²SCAN+rVV10": [0.66, 0.96, 3.2, 5.0, 6.3], "optB88-vdW": [0.7, 0.91, 3.9, 5.6, 6.7], "RPBE": [1.02, 1.02, 3.6, 5.4, 6.6], "log10_prefactor": 13.5}, {"step": "MoH(Cp)* → Mo(Cp)* + H*", "rev-vdW-DF2": [0.06, 0.33, 9.8, 10.4, 10.8], "r²SCAN+rVV10": [0.04, 0.34, 9.7, 10.3, 10.7], "optB88-vdW": [0.07, 0.36, 9.4, 10.1, 10.5], "RPBE": [0.06, 0.35, 9.6, 10.2, 10.6], "bonds_at_the_saddle": "Mo–H 2.90 Å", "log10_prefactor": 13.3}, {"step": "Mo(Cp)* → Mo* + (Cp)*", "rev-vdW-DF2": [-0.03, 0.15, 11.0, 11.3, 11.5], "r²SCAN+rVV10": [-0.05, 0.18, 10.7, 11.1, 11.3], "optB88-vdW": [-0.07, 0.11, 11.4, 11.7, 11.9], "RPBE": [-0.12, 0.11, 11.4, 11.6, 11.8], "bonds_at_the_saddle": "Mo–C 3.27 Å", "log10_prefactor": 12.6}, {"step": "(Cp)* → CHCHCHCHCH*", "rev-vdW-DF2": [-0.53, 0.63, 6.7, 7.8, 8.6], "r²SCAN+rVV10": [-0.61, 0.65, 6.6, 7.7, 8.5], "optB88-vdW": [-0.52, 0.66, 6.4, 7.6, 8.4], "RPBE": [-0.46, 0.69, 6.2, 7.4, 8.2], "bonds_at_the_saddle": "C–C 2.00 Å", "log10_prefactor": 13.4}, {"step": "CHCHCHCHCH* → CHCHCCHCH* + H*", "rev-vdW-DF2": [-0.44, 0.43, 10.5, 11.0, 11.4], "r²SCAN+rVV10": [-0.53, 0.4, 10.7, 11.2, 11.6], "optB88-vdW": [-0.42, 0.48, 9.9, 10.5, 11.0], "RPBE": [-0.38, 0.49, 9.8, 10.5, 10.9], "bonds_at_the_saddle": "C–H 1.54 Å", "log10_prefactor": 14.8}, {"step": "CHCHCCHCH* → CHCHC* + C2H2*", "rev-vdW-DF2": [-0.74, 0.59, 7.0, 8.1, 8.9], "r²SCAN+rVV10": [-0.89, 0.61, 6.8, 7.9, 8.7], "optB88-vdW": [-0.68, 0.65, 6.4, 7.6, 8.4], "RPBE": [-0.75, 0.61, 6.9, 8.0, 8.8], "bonds_at_the_saddle": "C–C 1.98 Å", "log10_prefactor": 13.3}, {"step": "CHCHC* → CHC* + CH*", "rev-vdW-DF2": [-0.91, 0.38, 9.2, 9.9, 10.3], "r²SCAN+rVV10": [-1.03, 0.37, 9.4, 10.0, 10.4], "optB88-vdW": [-0.91, 0.4, 9.0, 9.7, 10.2], "RPBE": [-0.94, 0.39, 9.2, 9.8, 10.3], "bonds_at_the_saddle": "C–C 1.86 Å", "log10_prefactor": 13.2}, {"step": "C2H2* → CHC* + H*", "rev-vdW-DF2": [-0.03, 1.07, 3.5, 5.3, 6.5], "r²SCAN+rVV10": [-0.08, 1.12, 3.0, 4.8, 6.1], "optB88-vdW": [-0.01, 1.1, 3.2, 5.0, 6.3], "RPBE": [0.01, 1.12, 3.0, 4.9, 6.2], "bonds_at_the_saddle": "C–H 1.69 Å", "log10_prefactor": 14.7}, {"step": "CHC* → C2* + H*", "times": "2", "rev-vdW-DF2": [-0.15, 1.0, 3.8, 5.5, 6.6], "r²SCAN+rVV10": [-0.21, 1.02, 3.6, 5.3, 6.5], "optB88-vdW": [-0.14, 1.05, 3.3, 5.1, 6.3], "RPBE": [-0.1, 1.05, 3.3, 5.0, 6.3], "bonds_at_the_saddle": "C–H 1.39 Å", "log10_prefactor": 14.3}, {"step": "CH* → C* + H*", "rev-vdW-DF2": [-0.01, 1.11, 2.3, 4.2, 5.5], "r²SCAN+rVV10": [-0.03, 1.18, 1.5, 3.5, 4.9], "optB88-vdW": [0.04, 1.17, 1.6, 3.6, 5.0], "RPBE": [0.16, 1.24, 0.9, 3.0, 4.5], "bonds_at_the_saddle": "C–H 1.53 Å", "log10_prefactor": 13.9}, {"step": "2 C* → C2*", "times": "1/2", "rev-vdW-DF2": [-0.13, 1.65, -4.3, -1.3, 0.9], "r²SCAN+rVV10": [-0.1, 1.72, -5.0, -1.9, 0.4], "optB88-vdW": [-0.21, 1.57, -3.5, -0.6, 1.4], "RPBE": [-0.35, 1.39, -1.5, 1.1, 2.8], "bonds_at_the_saddle": "C–C 2.06 Å", "log10_prefactor": 13.2}, {"step": "2 H* → H2*, with no saddle by assumption", "times": "3", "note": "Many starts of H2* fell apart as they relaxed on the learned potential PET-MAD, so the simulation lets it split and rejoin with no saddle, beside any path that has one. DFT didn't test that.", "reaction_energy_eV": {"rev-vdW-DF2": 1.01, "r²SCAN+rVV10": 1.13, "optB88-vdW": 0.99, "RPBE": 0.95}}, {"step": "H2* → H2(g)", "times": "3", "rev-vdW-DF2": [0.4, 0.4, 10.5, 11.1, 11.6], "r²SCAN+rVV10": [0.49, 0.49, 9.5, 10.3, 10.9], "optB88-vdW": [0.35, 0.35, 11.0, 11.6, 11.9], "RPBE": [0.21, 0.21, 12.6, 12.8, 13.0], "log10_prefactor": 14.7}, {"step": "Mo* → Mo(s)", "reaction_energy_eV": {"rev-vdW-DF2": -1.12, "r²SCAN+rVV10": -1.18, "optB88-vdW": -1.03, "RPBE": -0.99}}]}, {"dose": "O2", "sum": "5 O2(g) + 5/2 C2* → 5 CO2(g)", "steps": [{"step": "O2(g) → O2*", "times": "5", "rev-vdW-DF2": [-1.65, 0.0, 5.2, 5.1, 5.1], "r²SCAN+rVV10": [-1.42, 0.0, 5.2, 5.1, 5.1], "optB88-vdW": [-1.7, 0.0, 5.2, 5.1, 5.1], "RPBE": [-1.24, 0.0, 5.2, 5.1, 5.1]}, {"step": "O2* → 2 O*, with no saddle by assumption", "times": "5", "note": "Many starts of O2* fell apart as they relaxed on the learned potential PET-MAD, so the simulation lets it split and rejoin with no saddle, beside any path that has one. DFT didn't test that.", "reaction_energy_eV": {"rev-vdW-DF2": -6.85, "r²SCAN+rVV10": -7.38, "optB88-vdW": -6.89, "RPBE": -6.29}}, {"step": "C2* + O* → CCO*", "times": "5/2", "rev-vdW-DF2": [2.17, 2.7, -15.2, -10.2, -6.7], "r²SCAN+rVV10": [2.36, 2.87, -17.0, -11.7, -8.0], "optB88-vdW": [2.22, 2.74, -15.7, -10.6, -7.0], "RPBE": [1.98, 2.7, -15.2, -10.2, -6.7], "bonds_at_the_saddle": "C–O 1.58 Å", "log10_prefactor": 13.5}, {"step": "CCO* → CO* + C*", "times": "5/2", "rev-vdW-DF2": [-0.3, 0.84, 4.9, 6.4, 7.5], "r²SCAN+rVV10": [-0.37, 0.89, 4.4, 6.1, 7.2], "optB88-vdW": [-0.3, 0.79, 5.4, 6.9, 7.9], "RPBE": [-0.23, 0.64, 7.0, 8.2, 9.1], "bonds_at_the_saddle": "C–C 1.78 Å", "log10_prefactor": 13.9}, {"step": "C* + O* → CO*", "times": "5/2", "rev-vdW-DF2": [1.73, 2.56, -13.8, -9.0, -5.7], "r²SCAN+rVV10": [1.88, 2.79, -16.1, -11.0, -7.4], "optB88-vdW": [1.71, 2.54, -13.5, -8.8, -5.5], "RPBE": [1.4, 2.42, -12.3, -7.8, -4.7], "bonds_at_the_saddle": "C–O 1.88 Å", "log10_prefactor": 13.5}, {"step": "CO* + O* → CO2*", "times": "5", "rev-vdW-DF2": [1.47, 1.74, -5.9, -2.7, -0.4], "r²SCAN+rVV10": [1.56, 1.86, -7.2, -3.8, -1.3], "optB88-vdW": [1.51, 1.76, -6.1, -2.8, -0.5], "RPBE": [1.58, 1.77, -6.2, -2.9, -0.6], "bonds_at_the_saddle": "C–O 1.66 Å", "log10_prefactor": 12.6}, {"step": "CO2* → CO2(g)", "times": "5", "rev-vdW-DF2": [1.55, 1.55, 0.1, 3.0, 5.0], "r²SCAN+rVV10": [1.77, 1.77, -2.2, 1.0, 3.3], "optB88-vdW": [1.54, 1.54, 0.2, 3.1, 5.1], "RPBE": [0.58, 0.58, 10.5, 11.6, 12.3], "log10_prefactor": 16.7}]}]}, "competing_reactions": {"fastest_steps_of_each_reactant_and_ligand": {"MoHCp(CO)3*": [{"step": "MoHCp(CO)3* → MoCp(CO)3* + H*", "rev-vdW-DF2": [-1.09, 0.01, 13.0, 13.1, 13.1], "r²SCAN+rVV10": [-1.2, 0.01, 13.0, 13.1, 13.1], "optB88-vdW": [-1.07, 0.01, 13.0, 13.1, 13.1], "RPBE": [-1.14, 0.01, 13.0, 13.1, 13.1], "bonds_at_the_saddle": "Mo–H 2.08 Å", "log10_prefactor": 13.1}, {"step": "MoHCp(CO)3* → MoHCp(CO)2* + CO*", "rev-vdW-DF2": [-0.61, 0.03, 12.3, 12.3, 12.4], "r²SCAN+rVV10": [-0.73, 0.01, 12.5, 12.5, 12.5], "optB88-vdW": [-0.61, 0.02, 12.4, 12.5, 12.5], "RPBE": [-0.77, 0.01, 12.5, 12.5, 12.5], "bonds_at_the_saddle": "Mo–C 2.45 Å", "log10_prefactor": 12.6}, {"step": "MoHCp(CO)3* → MoH(cyclo[CCHCHCHCH])(CO)3* + H*", "rev-vdW-DF2": [-0.04, 1.72, -2.4, 0.5, 2.5], "r²SCAN+rVV10": [-0.1, 1.82, -3.5, -0.4, 1.8], "optB88-vdW": [0.06, 1.82, -3.4, -0.3, 1.8], "RPBE": [0.2, 2.03, -5.7, -2.2, 0.2], "bonds_at_the_saddle": "C–H 1.54 Å", "log10_prefactor": 15.6}, {"step": "MoHCp(CO)3* → MoHCp(CO)3(g)", "rev-vdW-DF2": [5.47, 5.47, -38.0, -27.7, -20.6], "r²SCAN+rVV10": [5.98, 5.98, -43.4, -32.2, -24.4], "optB88-vdW": [5.23, 5.23, -35.4, -25.6, -18.8], "RPBE": [2.89, 2.89, -10.5, -5.0, -1.2], "log10_prefactor": 20.4}], "O2*": [{"step": "O2* → 2 O*", "rev-vdW-DF2": [-6.85, 0.08, 11.6, 11.7, 11.8], "r²SCAN+rVV10": [-7.38, 0.05, 11.9, 12.0, 12.1], "optB88-vdW": [-6.89, 0.08, 11.6, 11.8, 11.9], "RPBE": [-6.29, 0.14, 11.0, 11.2, 11.4], "bonds_at_the_saddle": "O–O 1.30 Å", "log10_prefactor": 12.4}, {"step": "O2* → O2(g)", "rev-vdW-DF2": [1.65, 1.65, -1.2, 1.7, 3.7], "r²SCAN+rVV10": [1.42, 1.42, 1.2, 3.7, 5.4], "optB88-vdW": [1.7, 1.7, -1.8, 1.2, 3.3], "RPBE": [1.24, 1.24, 3.1, 5.3, 6.8], "log10_prefactor": 16.2}], "(Cp)*": [{"step": "(Cp)* → CHCHCHCHCH*", "values": "as above"}, {"step": "(Cp)* → cyclo[CCHCHCHCH]* + H*", "rev-vdW-DF2": [-0.31, 0.75, 6.2, 7.3, 8.2], "r²SCAN+rVV10": [-0.41, 0.75, 6.2, 7.4, 8.2], "optB88-vdW": [-0.29, 0.8, 5.7, 6.9, 7.8], "RPBE": [-0.27, 0.78, 5.9, 7.1, 8.0], "bonds_at_the_saddle": "C–H 1.51 Å", "log10_prefactor": 14.0}, {"step": "(Cp)* + O* → cyclo[CCHCHCHCH]* + OH*", "rev-vdW-DF2": [0.81, 1.51, -2.2, 0.4, 2.3], "r²SCAN+rVV10": [0.76, 1.51, -2.2, 0.4, 2.3], "optB88-vdW": [0.82, 1.55, -2.6, 0.1, 2.0], "RPBE": [0.83, 1.5, -2.1, 0.5, 2.4], "bonds_at_the_saddle": "C–H 1.58 Å, H–O 1.16 Å", "log10_prefactor": 13.7}], "CO*": [{"step": "CO* → C* + O*", "rev-vdW-DF2": [-1.73, 0.83, 3.9, 5.4, 6.4], "r²SCAN+rVV10": [-1.88, 0.9, 3.1, 4.7, 5.8], "optB88-vdW": [-1.71, 0.82, 4.0, 5.4, 6.4], "RPBE": [-1.4, 1.03, 1.8, 3.6, 4.9], "bonds_at_the_saddle": "C–O 1.88 Å", "log10_prefactor": 12.7}, {"step": "CO* → CO(g)", "values": "as above"}]}, "the_precursor_alone": {"about": "One dose and purge of the precursor on the clean face at 400 °C, in rev-vdW-DF2's simulation.", "gases_given_off_less_taken_up_per_nm2": {"CO(g)": 8.3, "H2(g)": 7.2, "MoHCp(CO)3(g)": -3.1, "CpH(g)": 0.72, "C2H2(g)": 0.03}, "left_on_each_nm2": {"C2*": 6.2, "O*": 1.1, "C*": 0.82}, "one_of_its_routes": "MoHCp(CO)3(g) → Mo(s) + CpH(g) + 3 CO(g)", "steps": [{"step": "MoHCp(CO)3(g) → MoHCp(CO)3*", "values": "as above"}, {"step": "MoHCp(CO)3* → MoCp(CO)3* + H*, with no saddle by assumption", "values": "as above"}, {"step": "MoCp(CO)3* → MoCp(CO)2* + CO*", "values": "as above"}, {"step": "MoCp(CO)2* + H* → MoHCp(CO)2*", "values": "as above"}, {"step": "MoHCp(CO)2* → MoHCp(CO)* + CO*", "values": "as above"}, {"step": "MoHCp(CO)* → MoH(Cp)* + CO*", "values": "as above"}, {"step": "MoH(Cp)* → Mo(Cp)* + H*", "values": "as above"}, {"step": "Mo(Cp)* → Mo* + (Cp)*", "values": "as above"}, {"step": "(Cp)* + H* → CpH*", "rev-vdW-DF2": [0.68, 0.93, 3.5, 5.2, 6.4], "r²SCAN+rVV10": [0.73, 0.98, 2.9, 4.7, 6.0], "optB88-vdW": [0.66, 0.98, 3.0, 4.7, 6.0], "RPBE": [0.63, 0.95, 3.3, 5.0, 6.2], "bonds_at_the_saddle": "C–H 1.48 Å", "log10_prefactor": 13.3}, {"step": "CpH* → CpH(g)", "rev-vdW-DF2": [2.52, 2.52, -8.9, -4.2, -0.9], "r²SCAN+rVV10": [2.81, 2.81, -12.0, -6.7, -3.1], "optB88-vdW": [2.36, 2.36, -7.2, -2.8, 0.3], "RPBE": [1.12, 1.12, 6.1, 8.1, 9.6], "log10_prefactor": 18.0}, {"step": "CO* → CO(g)", "times": "3", "values": "as above"}, {"step": "Mo* → Mo(s)", "values": "as above"}]}, "by_thermodynamics": {"about": "Each reactant's most favourable overall reaction by itself or with the film, whatever its rate, among the calculated solids and this network's gases, by rev-vdW-DF2's free energy at 300 °C.", "MoHCp(CO)3": {"reaction": "33/2 Mo(s) + MoHCp(CO)3(g) → 8 Mo2C(s) + 3/2 MoO2(s) + 3 H2(g)", "electronic energy, and free energy at 200, 300 and 400 °C with each gas at 1 bar, in eV": {"rev-vdW-DF2": [-9.75, -10.88, -10.96, -11.05], "r²SCAN+rVV10": [-9.44, -10.58, -10.65, -10.75], "optB88-vdW": [-9.63, -10.77, -10.84, -10.93], "RPBE": [-5.79, -6.93, -7.0, -7.09]}, "agreement": "The functionals agree on the sign at 300 °C, where they differ by up to 3.96 eV, or 40% of its mean size."}, "O2": {"reaction": "Mo(s) + O2(g) → MoO2(s)", "electronic energy, and free energy at 200, 300 and 400 °C with each gas at 1 bar, in eV": {"rev-vdW-DF2": [-6.27, -5.32, -5.13, -4.94], "r²SCAN+rVV10": [-6.48, -5.53, -5.34, -5.15], "optB88-vdW": [-6.56, -5.61, -5.42, -5.23], "RPBE": [-5.19, -4.23, -4.04, -3.86]}, "agreement": "The functionals agree on the sign at 300 °C, where they differ by up to 1.38 eV, or 28% of its mean size."}}, "decomposition_in_the_gas": {"method": "Single points in Gaussian bases in our DFT code, on PBE0-D3(BJ) structures, for the single steps that a search with the learned potential OrbMol-v2 found likeliest. Saddles have transition-state theory's rates, and bonds that break without one a ceiling, from rejoining at every collision. The rates are for 10 Pa of the vapour in 100 Pa of N2, and are forward ones alone, so less is lost where the products rejoin. Surfaces, chains and routes of several steps aren't counted, and can be far faster. Against 5 measured rates of silanes' and aluminium alkyls' eliminations at high pressure, the rates were off by a mean factor of 18.1 in ωB97M-V, 19.8 in PBE0-D3(BJ) and 86.0 in r²SCAN-D4. As free-energy barriers, in ωB97M-V, 8 differences between them of over 0.2 eV (0.68 on average) were 29% off, and 100% had the right sign. So ωB97M-V missed our pass mark (tenfold, with differences under 50% off and 85% right in sign). No transition metal's rate was checked, nor the slowing at low pressure. These rates aren't in the simulation.", "MoHCp(CO)3": {"fastest_at_400_°C": "MoHCp(CO)3 → MoHCp(CO)2 + CO", "log10 of a ceiling on the calculated channels' forward rate per second at 200, 300 and 400 °C": {"ωB97M-V": [-4.3, -0.5, 2.2], "PBE0-D3(BJ)": [-7.6, -3.2, -0.1], "r²SCAN-D4": [-8.1, -3.6, -0.4], "ωB97M(2)": [-6.0, -1.8, 1.1], "CCSD(T)": [-5.2, -1.2, 1.6]}}, "O2": {"fastest_at_400_°C": "O2 → 2 O", "log10 of a ceiling on the calculated channels' forward rate per second at 200, 300 and 400 °C": {"ωB97M-V": [-48.3, -38.7, -32.0], "PBE0-D3(BJ)": [-49.1, -39.4, -32.5], "r²SCAN-D4": [-51.4, -41.2, -34.1], "ωB97M(2)": [-47.9, -38.4, -31.7], "CCSD(T)": [-45.8, -36.6, -30.2]}}}}, "simulated_growth": {"about": "Simulated every 25 °C. Growth is the metal's atoms a nm² in the last cycle, and counts from 0.15. It's unlimited, as in chemical vapour deposition, if it's over 30 or if a dose of the precursor by itself still deposits over a quarter as much after 200 to 1,900 s of it, on the shared steps, which lack any traps or routes that this cycle's add. That deposit may then still be changing, by tenfold or more. What one reactant deposits otherwise is named at about that share, and etching is a net loss of the metal. Such rates assume an endless supply of gas. Self-limited growth needn't be saturated, since the cycle may clear the residues that stop a reactant by itself. A window is where growth is self-limited, the metal's share of the deposit is within 9 at.% of the film's, the precursor doesn't go on depositing with its residues, and no foreign solid is named. One is named only if it's favoured at the end of every dose (in unlimited growth, of the precursor's), among the elements and the incomplete set of compounds, nearly all binary, that were calculated. The face also has to hold over one atom a nm² of each of its foreign elements, even if only in whole ligands, so a solid may be favoured within a window too. Of several, the one that gains most for each of its atoms is named, though another may be more stable. Where the cycles swing, and no solid passes that test in all of them, one that passes it in over half of them is named. Wherever growth passed those tests as self-limited, up to five cycles were also run with the precursor's dose 100 times as long, and likewise with that of any co-reactant with Al or Zn. The precursor's part of a deposit is its metal, and that co-reactant's is all the rest. Unless that part was then under 4.5 atoms a nm², or under 7.5 times the usual growth, whole runs followed with the dose 10 and 100 times as long, and one that swings gives its mean. A rise from one length to the next is steep if each usual dose's length adds over 0.15 atoms a nm², and over a quarter of the usual growth. Growth doesn't count as self-limited where that part passes 45 atoms a nm² (80 for the precursor on a metal, with a co-reactant of Si or B, or with one of Al or Zn where the precursor alone deposits under 0.15) with or after a steep rise, even if it then levels off. Where the hundredfold dose gave under 45, but over 13.5 and over 22.5 times the usual growth, a dose 1,000 times as long was run too, which counts only if its own rise is steep. All those runs start from the clean face, which a longer dose can poison sooner, so a rise can be missed. The amounts are given up to 400 °C, and not for the further runs. All four functionals put every checked deposition from a halide, a carbonyl or RuO4 too far uphill, by about half of its enthalpy's mean size, so a lack of growth, or etching, may be false even where they agree.", "doubt": "With O2 or O3 alone, all 12 checked published processes of Co, Cu, Ni and W gave oxides, which can't grow in these cycles, so the growth of metallic Mo is probably false. The precursor's carbon has no sink in the model's main runs, so any that stays shuts the face, and limits the growth by assumption. A lack of deposition by the precursor alone, or a window's upper end, is therefore no sign that it's stable. In the other limit, if its carbon can also become graphite with no barrier, which may be too easy, the precursor alone first goes on depositing at 250 °C in rev-vdW-DF2. Only bare C atoms and chains become graphite, so any other fragments can jam the face, and delay that by over 100 K. Growth counts as self-limited at 250 to 650 °C in RPBE, though it's unlimited at a lower temperature. Only thresholds tell the two apart, so it may still rise in step with the dose. Near or below the simulated amounts of O*, DFT's layers rebuild the face or react, so their saturation is unsure, and a real face may go on reacting. Whether rev-vdW-DF2 has a window rests on which adsorbates are assumed to crowd each other.", "rev-vdW-DF2": {"outcomes": {"50 to 200 °C": "no growth of Mo, with solid MoO2 favoured", "225 to 350 °C": "self-limited growth, with solid MoO2 favoured", "375 to 650 °C": "self-limited growth"}, "°C": [100, 150, 200, 250, 300, 350, 400], "Mo in a cycle": [0, 0, 0, 2.8, 5.9, 4.5, 3.8], "Mo from the precursor alone, with no sink for its carbon": [0, 0, 0.027, 0, 0, 0, 0], "Mo from the precursor alone, if its residues can form solids, and its carbon graphite, with no barrier": [0, 0, 0.021, 0.62, 7.1, 100, 1000], "C left in broken ligands by its first dose": [0, 0.014, 0.25, 3.3, 14, 14, 13], "at_200_°C_where_the_cycles_give_no_growth": {"left_on_each_nm2": {"O*": 16, "MoO(Cp)*": 2.5}, "most_limiting_step": "Mo(Cp)* → Mo* + (Cp)*, in the dose and purge of MoHCp(CO)3. Its barrier on the bare face is 0.15 eV. Made ten times faster both ways, it raises the growth a few cycles later from 0.00058 to 0.0027, the most of 32 tried that pile up no residue. Over the last 20 of 200 more cycles the mean growth is 0.0027 with that haste, and 0.00058 without. It makes a bare adatom, which real growth may not need."}}, "r²SCAN+rVV10": {"outcomes": {"50 to 225 °C": "no growth of Mo, with solid MoO2 favoured", "250 to 400 °C": "self-limited growth, with solid MoO2 favoured", "425 to 650 °C": "self-limited growth"}, "°C": [100, 150, 200, 250, 300, 350, 400], "Mo in a cycle": [0, 0, 0, 2.0, 4.7, 6.5, 4.9], "Mo from the precursor alone, with no sink for its carbon": [0, 0, 0.0055, 0.027, 0, 0, 0], "Mo from the precursor alone, if its residues can form solids, and its carbon graphite, with no barrier": [0, 0, 0.0053, 0.14, 2.5, 32, 400], "where_the_layer_swings_from_cycle_to_cycle_so_that_the_last_ones'_mean_is_given": "250 °C", "C left in broken ligands by its first dose": [0, 0, 0.047, 0.86, 11, 14, 13], "at_225_°C_where_the_cycles_give_no_growth": {"left_on_each_nm2": {"O*": 16, "MoO(Cp)*": 2.4, "H*": 0.29}, "most_limiting_step": "Mo(Cp)* → Mo* + (Cp)*, in the dose and purge of MoHCp(CO)3. Its barrier on the bare face is 0.18 eV. Made ten times faster both ways, it raises the growth a few cycles later from 0.0083 to 0.041, the most of 32 tried that pile up no residue. Over the last 20 of 200 more cycles the mean growth is 0.04 with that haste, and 0.0083 without. It makes a bare adatom, which real growth may not need."}}, "optB88-vdW": {"outcomes": {"50 to 200 °C": "no growth of Mo, with solid MoO2 favoured", "225 to 375 °C": "self-limited growth, with solid MoO2 favoured", "400 to 650 °C": "self-limited growth"}, "°C": [100, 150, 200, 250, 300, 350, 400], "Mo in a cycle": [0, 0, 0, 5.5, 5.6, 4.3, 3.6], "Mo from the precursor alone, with no sink for its carbon": [0, 0, 0.0061, 0, 0, 0, 0], "Mo from the precursor alone, if its residues can form solids, and its carbon graphite, with no barrier": [0, 0, 0.14, 3.4, 30, 79, 420], "C left in broken ligands by its first dose": [0, 0.023, 0.58, 13, 14, 14, 13], "at_200_°C_where_the_cycles_give_no_growth": {"left_on_each_nm2": {"O*": 16, "MoO(Cp)*": 2.5}, "most_limiting_step": "Mo(Cp)* → Mo* + (Cp)*, in the dose and purge of MoHCp(CO)3. Its barrier on the bare face is 0.11 eV. Made ten times faster both ways, it raises the growth a few cycles later from 0.00032 to 0.0012, the most of 23 tried that pile up no residue. Over the last 20 of 200 more cycles the mean growth is 0.0012 with that haste, and 0.00032 without. It makes a bare adatom, which real growth may not need."}}, "RPBE": {"outcomes": {"50 to 175 °C": "no growth of Mo, with solid Mo4O11 favoured", "200 °C": "self-limited growth, with solid Mo4O11 favoured", "225 °C": "unlimited growth, with solid C favoured", "250 to 300 °C": "self-limited growth, with solid Mo4O11 favoured", "325 to 650 °C": "self-limited growth"}, "°C": [100, 150, 200, 250, 300, 350, 400], "Mo in a cycle": [0, 0, 12, 20, 6.3, 3.7, 3.1], "Mo from the precursor alone, with no sink for its carbon": [0, 0.011, 0.01, 0, 0, 0, 0], "the same if its residues can form solids": [0, 0.018, 0.018, 0.36, 1.2, 0, 0.0056], "Mo from the precursor alone, if its residues can form solids, and its carbon graphite, with no barrier": [0, 0.35, 10, 170, 1000, 7200, 26000], "earlier_cycles_that_did_grow_where_the_last_doesn't,_if_ten_or_more": {"175 °C": 12}, "C left in broken ligands by its first dose": [0, 0.94, 12, 14, 14, 14, 14], "at_175_°C_where_the_cycles_give_no_growth": {"left_on_each_nm2": {"O*": 14, "MoO(Cp)*": 2.4}, "most_limiting_step": "Mo(Cp)* → Mo* + (Cp)*, in the dose and purge of MoHCp(CO)3. Its barrier on the bare face is 0.11 eV. Made ten times faster both ways, it raises the growth a few cycles later from 9.6e-07 to 4.8e-06, the most of 1 tried that pile up no residue. Over the last 20 of 200 more cycles the mean growth is 4.5e-06 with that haste, and 7.6e-07 without. It makes a bare adatom, which real growth may not need."}}, "rev-vdW-DF2, if every adsorbate crowds every other": {"50 to 75 °C": "no growth of Mo, with solid MoO2 favoured", "100 to 275 °C": "no growth of Mo, with solid C favoured", "300 to 650 °C": "no growth of Mo, with solid MoO2 favoured"}}, "one_simulated_cycle": {"about": "Cycle 3 of rev-vdW-DF2's simulation at 400 °C, on each nm². Only the largest amounts are given.", "doses": [{"dose": "MoHCp(CO)3", "gases_given_off_less_taken_up": {"CO(g)": 11, "H2(g)": 8.7, "MoHCp(CO)3(g)": -3.8, "CO2(g)": 0.96, "CpH(g)": 0.8, "C2H2(g)": 0.013}, "left_after_its_purge": {"O*": 14, "C2*": 6.4, "C*": 0.84, "CCHCHCC*": 0.2}}, {"dose": "O2", "gases_given_off_less_taken_up": {"O2(g)": -15, "CO2(g)": 14, "CO(g)": 0.44, "H2(g)": 0.2}, "left_after_its_purge": {"O*": 15}}]}, "simulated_window_up_to_400_°C": {"rev-vdW-DF2": "375 to 400 °C", "r²SCAN+rVV10": "none", "optB88-vdW": "400 °C", "RPBE": "325 to 400 °C", "agreement": "The functionals disagree on whether there is one.", "rev-vdW-DF2, if every adsorbate crowds every other": "none", "what the precursor's own deposition leaves of each window if its carbon can also become graphite with no barrier": {"rev-vdW-DF2": "none", "optB88-vdW": "none", "RPBE": "none"}, "caveat": "Within rev-vdW-DF2's window, a long dose of the precursor by itself favours solid C. It might go on decomposing on that solid, which the model can't show, so a real window may end far lower.", "solids_within_a_cycle": "At 400 °C rev-vdW-DF2 favours solid C after MoHCp(CO)3, by 1.32 eV an atom; and MoO2 after O2, by 1.51 eV an atom. The model keeps such atoms on top, for another dose to remove, so a real film may be less pure, or that solid.", "self-limited growth, without the window's other conditions": {"rev-vdW-DF2": "225 to 400 °C", "r²SCAN+rVV10": "250 to 400 °C", "optB88-vdW": "225 to 400 °C", "RPBE": "200 and 250 to 400 °C"}}}